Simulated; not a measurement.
{"formula": "K2ZnTe2", "space_group": "Ibam", "property": "Seebeck coefficient against doping and temperature", "of": {"carriers": "holes"}, "method": {"name": "Boltzmann equation at a constant relaxation time, on HSE06's bands with spin–orbit coupling, as our own script fitted them to its levels and r²SCAN's", "program": "The DFT code and BoltzTraP2 26.3.1", "known_error": "In our only tests with gaps over 1 eV in r²SCAN, on three oxides and TiCoSb, whose gaps reach 2.2 eV, it fell short of all 14 measured coefficients, typically by a third."}, "notes": ["BoltzTraP2 interpolated the bands from 133 k-points that symmetry leaves distinct, and misses further points near the edges by about 2 meV.", "Each mass is that of one parabolic band with as many holes and the same conductivity or Seebeck coefficient.", "The values without an axis are for grains of all orientations side by side.", "While one sign of carrier conducts, the coefficient depends on how the relaxation time changes with energy, and not on its length. The second set of values has scattering in proportion to the density of states, which in doped crystals missed measurements by more, nearly always falling short, and sometimes had the wrong sign.", "The highest power factor is sought among the dopings of 10¹⁷ to 10²¹ per cm³ that give the coefficient the carriers' own sign, and leave the Fermi level within 0.5 eV of the gap.", "Doping only moves the Fermi level in the static crystal's bands, which is crude at 10²¹ per cm³. Phonon drag and polarons are left out, and whether the crystal can be so doped or so heated isn't calculated.", "The remaining notes are on the crystal's structure and ground state.", "The gap in r²SCAN+rVV10 is typically 20 to 30% too narrow, by our tests.", "With spin–orbit coupling a gap in r²SCAN+rVV10 is usually too narrow, so it needn't be nearer the real one than the gap without."], "structure": {"cell": {"a": 7.217, "b": 13.979, "c": 6.883}, "sites": [["K", "8j", 0.1841, 0.359, 0], ["Zn", "4a", 0, 0, 0.25], ["Te", "8j", 0.1959, 0.1076, 0]], "relaxed_in": "r²SCAN+rVV10", "starting_structure": "a calculated one from the Materials Project"}, "values": {"net_doping_per_cm3": [1e+18, 1e+19, 1e+20, 1e+21], "seebeck_coefficient_microvolt_per_K": {"300 K": [571, 374, 192, 62], "600 K": [670, 472, 278, 104], "900 K": [715, 517, 320, 130]}, "seebeck_coefficient_with_scattering_by_density_of_states_microvolt_per_K": {"300 K": [488, 294, 129, 20], "600 K": [598, 400, 210, 51], "900 K": [654, 456, 260, 80]}, "seebeck_coefficient_by_axis_microvolt_per_K": {"a": {"300 K": [560, 365, 188, 62], "600 K": [666, 468, 275, 101], "900 K": [710, 512, 315, 124]}, "b": {"300 K": [560, 364, 182, 47], "600 K": [652, 455, 260, 85], "900 K": [697, 499, 302, 112]}, "c": {"300 K": [602, 404, 212, 76], "600 K": [693, 495, 299, 121], "900 K": [736, 538, 341, 149]}}, "conductivity_over_relaxation_time_1e18_per_ohm_m_s": {"300 K": [0.019, 0.19, 1.8, 15], "600 K": [0.016, 0.16, 1.5, 13], "900 K": [0.013, 0.13, 1.3, 10]}, "conductivity_over_relaxation_time_by_axis_1e18_per_ohm_m_s": {"a": {"300 K": [0.021, 0.21, 1.9, 15], "600 K": [0.017, 0.17, 1.6, 13], "900 K": [0.013, 0.13, 1.3, 10]}, "b": {"300 K": [0.022, 0.21, 2.0, 13], "600 K": [0.016, 0.16, 1.5, 11], "900 K": [0.012, 0.12, 1.2, 8.7]}, "c": {"300 K": [0.014, 0.14, 1.5, 15], "600 K": [0.015, 0.15, 1.5, 14], "900 K": [0.013, 0.13, 1.3, 12]}}, "fermi_level_below_the_valence_band_top_eV": {"300 K": [-0.1, -0.04, 0.03, 0.17], "600 K": [-0.27, -0.15, -0.03, 0.14], "900 K": [-0.47, -0.29, -0.11, 0.11]}, "conductivity_mass_in_electron_masses": {"300 K": [1.5, 1.5, 1.6, 1.9], "600 K": [1.8, 1.8, 1.8, 2.2], "900 K": [2.2, 2.2, 2.3, 2.7]}, "seebeck_mass_in_electron_masses": {"300 K": [1.8, 1.8, 1.9, 2.1], "600 K": [2.0, 2.0, 2.0, 1.9], "900 K": [1.9, 1.9, 1.8, 1.7]}, "highest_power_factor_over_relaxation_time_1e10_W_per_m_K2_s": {"300 K": 7.5, "600 K": 16, "900 K": 20}, "doping_at_that_power_factor_per_cm3": {"300 K": 3e+20, "600 K": 4e+20, "900 K": 5e+20}, "seebeck_coefficient_at_that_power_factor_microvolt_per_K": {"300 K": 129, "600 K": 164, "900 K": 183}, "gap_of_these_bands_eV": 2.63}, "ground_state": {"method": "r²SCAN+rVV10", "program": "dft", "energy_above_hull_meV_per_atom": 0, "magnetic_order": "none"}, "notes_on_the_results": {"notes": ["The bands are r²SCAN's, corrected by a fit to HSE06's own levels at 36 k-points. Near the edges the fit misses a point that is left out of it by about 2 meV, on average.", "The bands have a gap of 2.63 eV, against a gap of 2.14 eV in r²SCAN with spin–orbit coupling.", "Within 0.3 eV of their top, the valence bands have maxima at Γ (one valley) and at Γ (one valley, 0.03 eV lower)."]}, "run_times": {"this_property": ["r²SCAN single point, 2 runs (10 atoms): 7 s (32 k-points) and 10 s (135 k-points) on 4 vCPUs (AMD EPYC).", "r²SCAN single point with band energies, 2 runs (10 atoms, 32 k-points): 11 s (bands at 16 k-points) and 20 s (bands at 61 k-points) on 4 vCPUs (AMD EPYC).", "r²SCAN+SOC single point with band energies, 6 runs (10 atoms, 32 k-points): from 10 s (bands at 6 k-points) to 52 s (bands at 111 k-points) on 16 vCPUs (Intel Xeon), summing to 2.1 min.", "Gaussian-process model of a hybrid's correction to the bands, 3 runs: 1 s each on 4 vCPUs (AMD EPYC), summing to 3 s.", "HSE06+SOC single point with band energies, 2 runs (10 atoms, 16 k-points, light settings): 74 s (bands at 18 k-points) and 87 s (bands at 12 k-points) on 16 vCPUs.", "BoltzTraP2, band interpolation and Boltzmann transport (10 atoms, 8 bands, 133 irreducible k-points): 3 s on 4 vCPUs (AMD EPYC).", "BoltzTraP2, band interpolation and search for valleys (10 atoms, 8 bands, 133 irreducible k-points): 2 s on 4 vCPUs (AMD EPYC).", "Together these used 81 vCPU-minutes."]}}